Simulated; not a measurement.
{"formula": "Co2MnAl", "space_group": "Fm-3m", "property": "dilute substitutional solute", "of": {"solute": "As"}, "method": {"name": "r²SCAN supercell, relaxed in a fixed cell and corrected for its strain", "program": "dft", "known_error": "In pure non-magnetic metals, plain r²SCAN missed 22 measured heats of solution by 0.13 eV on average and up to 0.5, 32 changes of volume by 0.6 Å³ and up to 3.8, with transition metals' the worst, and 18 bindings with a vacancy by 0.07 eV and up to 0.2, and all three heats at saturation were 0.3 to 0.7 eV too high; no compound was checked; no magnet was checked in this functional."}, "notes": ["One atom of As took the place of one of Al or Mn or Co in a ferromagnetic supercell of 64 atoms that repeats every 9.8 Å, and the atoms were relaxed in the fixed cell. Each of three unlike sites was calculated.", "The remaining notes are on the crystal's structure and ground state.", "r²SCAN puts the magnetic metals Cr, Fe and Co too low in energy beside many of their compounds, so one that has been made can seem unstable, most of all where that element is among its competing phases.", "r²SCAN can give a metal moments that are too large, or that the real one lacks, and can choose the wrong order."], "structure": {"cell": {"a": 5.661}, "sites": [["Co", "8c", 0.25, 0.25, 0.25], ["Mn", "4a", 0, 0, 0], ["Al", "4b", 0.5, 0.5, 0.5]], "relaxed_in": "r²SCAN", "starting_structure": "a calculated one from the Materials Project"}, "values": {"replaces": "Al", "heat_of_solution_from_its_element_eV": -1.04, "chemical_potential_of_the_replaced_atom_for_that_heat_from_its_element_eV": -1.0, "heat_of_solution_at_saturation_eV": -0.42, "change_of_volume_Å3_per_solute_atom": 0.9}, "ground_state": {"method": "r²SCAN", "program": "dft", "energy_above_hull_meV_per_atom": 8, "magnetic_order": "ferromagnetic"}, "notes_on_the_results": {"notes": ["Its heat of solution on Al is −1.04 eV, counted from black As (space group Cmce, not its usual form), so dissolving it gives off heat. That is for the growth of the host that favours the solute most, with a chemical potential, counted from the element at 0 K, of −1.00 eV for Al, in equilibrium with solid CoAl from the Materials Project, solid MnCo₂ from our own calculations and solid Mn₂Co from our own calculations. The heat would be −0.06 eV on Mn and 0.33 eV on Co, in the growth that favours each. At saturation the heat on Al is −0.42 eV, with chemical potentials, counted from the elements at 0 K, of −0.62 eV for As and −1.00 eV for Al, in equilibrium with solid CoAl from the Materials Project, solid MnCo₂ from our own calculations, solid Mn₂Co from our own calculations and solid Mn₃As₂ from our own calculations. That heat depends on how stable solid MnCo₂, solid Mn₂Co and solid Mn₃As₂ really are, for which only a predicted structure was used. With little or no cost even then, it may dissolve far beyond the dilute limit, or form a compound that isn't listed.", "With the As on Al, relaxing moves the nearest atoms: 8 Co by 0.04 Å inwards; 6 Mn by 0.04 Å outwards. The As stays on the site, and as nearest neighbours has 8 Co at 2.41 Å and 6 Mn at 2.87 Å. By the cell's stress and the host's bulk modulus, each atom of As would swell the crystal by 0.9 Å³, or 8% of a mean atom's volume. The As has next to no moment. It changes the crystal's net moment by +1.14 μB.", "On Mn the As would change the volume by +2.8 Å³, and has 8 Co at 2.40 Å and 6 Al at 2.90 Å. On Co it would change the volume by +12.5 Å³, and has 4 Mn at 2.52 Å, 4 Al at 2.62 Å and 6 Co at 2.80 Å.", "No site between the atoms was calculated. Each cell was relaxed again after the As had been pushed 0.3 Å off its place, so that no symmetry could hold it. That gained no more than 0.02 eV. A lower form may still have been missed. Zero-point motion and the entropy of vibrations are left out."]}, "run_times": {"this_property": ["Choice of a supercell: 2 s on 16 vCPUs (AMD EPYC).", "r²SCAN single point (4 atoms, 3,456 k-points, spin-polarised): 10 s on 4 vCPUs (AMD EPYC).", "r²SCAN single point, 2 runs (4 atoms, 3,456 k-points, spin-polarised): 10 to 13 s each on 4 vCPUs (AMD EPYC).", "r²SCAN single point, 3 runs (64 atoms, 6×6×6 k-mesh, spin-polarised): 68 s to 1.9 min each on 16 vCPUs (AMD EPYC), summing to 4.4 min.", "r²SCAN relaxation in a fixed cell, 9 runs (64 atoms, 3×3×3 k-mesh, spin-polarised): from 27 s (4 steps) to 3.9 min (5 steps) on 16 vCPUs (AMD EPYC), summing to 13 min.", "Together these used 4.8 vCPU-hours.", "Its runs, timed or not, include those on the perfect crystal, but not any shared ones behind its elements' energies and its competing phases."]}}